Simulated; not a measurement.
{"series": "Core levels after adsorption of SiH3(NSi2H6) on the close-packed faces of bare metals", "what_changes": "the metal", "about": "These values are gathered from the members' own records, and the series may have further members that aren't given here. A pair of members is compared in the methods that have both. The methods disagree on it if two put it in opposite orders, each by more than any stated margin, and it's otherwise too close to tell if one is within that margin. Signs are counted likewise. A percentage is null where the mean size is within the margin. Agreement between methods doesn't show that they're right.", "quantities": [{"quantity": "Si 2p3/2 binding energy from the Fermi level, in eV", "methods_and_checks": ["Plane-wave PAW DFT in VASP 6.6.1, as the difference of total energies with and without a core hole, corrected on a surface for the hole's periodic images. Each functional takes the same structure, which r²SCAN+rVV10 in our DFT code relaxed, mostly from a learned potential's proposal. Each element's binding energies are tied to one measured line, so the functionals' agreement on their size shows little, and it's their changes between members that test them. The runs have a frozen core, and on our test molecules r²SCAN's 2p shifts of Al, Si, P and S were on average 6 to 7% larger than all-electron PySCF's, by up to 0.6 eV, and some metals' were off by as large a share or more. A small shift whose initial- and final-state parts nearly cancel can be off by a larger one. A member with unlike atoms of an element gives the sort that its note names. Unless the quantity names an element, that atom can be of another element from one member to the next, as the one that binds comes first. Outside metals each face has its own zero, its vacuum level, so a change of binding energy between faces includes that of their potentials, and spectra wouldn't show it as it stands. Members can differ in their site and coverage, and their own records have the known errors."], "members": [{"member": "bare Co(0001)", "note": "2p3/2 of Si in SiH3(NSi2H6), bonded to 3 H and N, and to 3 Co of the surface; its sort is unchecked against measurements", "r²SCAN": 100.46, "RPBE": 100.44, "PBEsol": 100.41}, {"member": "bare Cu(111)", "note": "2p3/2 of Si in SiH3(NSi2H6), bonded to 3 H and N, and to 3 Cu of the surface; its sort is unchecked against measurements", "r²SCAN": 100.83, "RPBE": 100.81, "PBEsol": 100.79}, {"member": "bare Mo(110)", "note": "2p3/2 of Si in SiH3(NSi2H6), bonded to 3 H and N, and to 2 Mo of the surface; only 1 of the 3 such atoms; its own record has a doubt; its sort is unchecked against measurements", "r²SCAN": 100.46, "RPBE": 100.46, "PBEsol": 100.46}, {"member": "bare W(110)", "note": "2p3/2 of Si in SiH3(NSi2H6), bonded to 3 H and N, and to 2 W of the surface; only 1 of the 3 such atoms; its own record has a doubt; its sort is unchecked against measurements", "r²SCAN": 100.52, "RPBE": 100.51, "PBEsol": 100.5}], "agreement": {"margin": 0.1, "all methods": {"on_each_member's_sign": {"agree": 4, "disagree": 0}, "on_each_pair's_order": {"agree": 3, "disagree": 0, "too_close_to_tell": 3}}, "RPBE against r²SCAN": {"on_each_member's_sign": {"agree": 4, "disagree": 0}, "on_each_pair's_order": {"agree": 3, "disagree": 0, "too_close_to_tell": 3}, "mean_difference": -0.0125, "mean_absolute_difference_as_percent_of_the_mean_size": 0.0, "mean_absolute_difference_in_changes_between_members_as_percent_of_their_mean_size": 6.0}, "PBEsol against r²SCAN": {"on_each_member's_sign": {"agree": 4, "disagree": 0}, "on_each_pair's_order": {"agree": 3, "disagree": 0, "too_close_to_tell": 3}, "mean_difference": -0.0275, "mean_absolute_difference_as_percent_of_the_mean_size": 0.0, "mean_absolute_difference_in_changes_between_members_as_percent_of_their_mean_size": 14.5}}}, {"quantity": "shift from free SiH3(NSi2H6)'s Si bonded to 3 H and N, in eV", "methods_and_checks": ["Plane-wave PAW DFT in VASP 6.6.1, as the difference of total energies with and without a core hole, corrected on a surface for the hole's periodic images. Each functional takes the same structure, which r²SCAN+rVV10 in our DFT code relaxed, mostly from a learned potential's proposal. Each element's binding energies are tied to one measured line, so the functionals' agreement on their size shows little, and it's their changes between members that test them. The runs have a frozen core, and on our test molecules r²SCAN's 2p shifts of Al, Si, P and S were on average 6 to 7% larger than all-electron PySCF's, by up to 0.6 eV, and some metals' were off by as large a share or more. A small shift whose initial- and final-state parts nearly cancel can be off by a larger one. A member with unlike atoms of an element gives the sort that its note names. Unless the quantity names an element, that atom can be of another element from one member to the next, as the one that binds comes first. Outside metals each face has its own zero, its vacuum level, so a change of binding energy between faces includes that of their potentials, and spectra wouldn't show it as it stands. Members can differ in their site and coverage, and their own records have the known errors."], "members": [{"member": "bare Co(0001)", "note": "2p3/2 of Si in SiH3(NSi2H6), bonded to 3 H and N, and to 3 Co of the surface; counted from free SiH3(NSi2H6)'s Si bonded to 3 H and N; its sort is unchecked against measurements", "r²SCAN": -1.68, "RPBE": -1.86, "PBEsol": -1.59}, {"member": "bare Cu(111)", "note": "2p3/2 of Si in SiH3(NSi2H6), bonded to 3 H and N, and to 3 Cu of the surface; counted from free SiH3(NSi2H6)'s Si bonded to 3 H and N; its sort is unchecked against measurements", "r²SCAN": -1.48, "RPBE": -1.66, "PBEsol": -1.39}, {"member": "bare Mo(110)", "note": "2p3/2 of Si in SiH3(NSi2H6), bonded to 3 H and N, and to 2 Mo of the surface; only 1 of the 3 such atoms; counted from free SiH3(NSi2H6)'s Si bonded to 3 H and N; its own record has a doubt; its sort is unchecked against measurements", "r²SCAN": -2.07, "RPBE": -2.18, "PBEsol": -1.91}, {"member": "bare W(110)", "note": "2p3/2 of Si in SiH3(NSi2H6), bonded to 3 H and N, and to 2 W of the surface; only 1 of the 3 such atoms; counted from free SiH3(NSi2H6)'s Si bonded to 3 H and N; its own record has a doubt; its sort is unchecked against measurements", "r²SCAN": -1.73, "RPBE": -1.89, "PBEsol": -1.69}], "agreement": {"margin": 0.1, "all methods": {"on_each_member's_sign": {"agree": 4, "disagree": 0}, "on_each_pair's_order": {"agree": 5, "disagree": 0, "too_close_to_tell": 1}}, "RPBE against r²SCAN": {"on_each_member's_sign": {"agree": 4, "disagree": 0}, "on_each_pair's_order": {"agree": 5, "disagree": 0, "too_close_to_tell": 1}, "mean_difference": -0.158, "mean_absolute_difference_as_percent_of_the_mean_size": 9.1, "mean_absolute_difference_in_changes_between_members_as_percent_of_their_mean_size": 12.6}, "PBEsol against r²SCAN": {"on_each_member's_sign": {"agree": 4, "disagree": 0}, "on_each_pair's_order": {"agree": 5, "disagree": 0, "too_close_to_tell": 1}, "mean_difference": 0.095, "mean_absolute_difference_as_percent_of_the_mean_size": 5.5, "mean_absolute_difference_in_changes_between_members_as_percent_of_their_mean_size": 19.8}}}, {"quantity": "N 1s binding energy from the Fermi level, in eV", "methods_and_checks": ["Plane-wave PAW DFT in VASP 6.6.1, as the difference of total energies with and without a core hole, corrected on a surface for the hole's periodic images. Each functional takes the same structure, which r²SCAN+rVV10 in our DFT code relaxed, mostly from a learned potential's proposal. Each element's binding energies are tied to one measured line, so the functionals' agreement on their size shows little, and it's their changes between members that test them. The runs have a frozen core, and on our test molecules r²SCAN's 2p shifts of Al, Si, P and S were on average 6 to 7% larger than all-electron PySCF's, by up to 0.6 eV, and some metals' were off by as large a share or more. A small shift whose initial- and final-state parts nearly cancel can be off by a larger one. A member with unlike atoms of an element gives the sort that its note names. Unless the quantity names an element, that atom can be of another element from one member to the next, as the one that binds comes first. Outside metals each face has its own zero, its vacuum level, so a change of binding energy between faces includes that of their potentials, and spectra wouldn't show it as it stands. Members can differ in their site and coverage, and their own records have the known errors."], "members": [{"member": "bare Co(0001)", "note": "1s of N in SiH3(NSi2H6), bonded to 3 Si, and to Co of the surface; its sort is unchecked against measurements", "r²SCAN": 397.3, "RPBE": 397.31, "PBEsol": 397.46}, {"member": "bare Cu(111)", "note": "1s of N in SiH3(NSi2H6), bonded to 3 Si, and to Cu of the surface; its sort is unchecked against measurements", "r²SCAN": 397.83, "RPBE": 397.82, "PBEsol": 397.94}, {"member": "bare Mo(110)", "note": "1s of N in SiH3(NSi2H6), bonded to 3 Si, and to Mo of the surface; its own record has a doubt; its sort is unchecked against measurements", "r²SCAN": 397.37, "RPBE": 397.4, "PBEsol": 397.58}, {"member": "bare W(110)", "note": "1s of N in SiH3(NSi2H6), bonded to 3 Si, and to W of the surface; its own record has a doubt; its sort is unchecked against measurements", "r²SCAN": 397.4, "RPBE": 397.43, "PBEsol": 397.61}], "agreement": {"margin": 0.1, "all methods": {"on_each_member's_sign": {"agree": 4, "disagree": 0}, "on_each_pair's_order": {"agree": 3, "disagree": 0, "too_close_to_tell": 3}}, "RPBE against r²SCAN": {"on_each_member's_sign": {"agree": 4, "disagree": 0}, "on_each_pair's_order": {"agree": 3, "disagree": 0, "too_close_to_tell": 3}, "mean_difference": 0.015, "mean_absolute_difference_as_percent_of_the_mean_size": 0.0, "mean_absolute_difference_in_changes_between_members_as_percent_of_their_mean_size": 8.6}, "PBEsol against r²SCAN": {"on_each_member's_sign": {"agree": 4, "disagree": 0}, "on_each_pair's_order": {"agree": 3, "disagree": 0, "too_close_to_tell": 3}, "mean_difference": 0.172, "mean_absolute_difference_as_percent_of_the_mean_size": 0.0, "mean_absolute_difference_in_changes_between_members_as_percent_of_their_mean_size": 21.6}}}, {"quantity": "shift from free SiH3(NSi2H6)'s N bonded to 3 Si, in eV", "methods_and_checks": ["Plane-wave PAW DFT in VASP 6.6.1, as the difference of total energies with and without a core hole, corrected on a surface for the hole's periodic images. Each functional takes the same structure, which r²SCAN+rVV10 in our DFT code relaxed, mostly from a learned potential's proposal. Each element's binding energies are tied to one measured line, so the functionals' agreement on their size shows little, and it's their changes between members that test them. The runs have a frozen core, and on our test molecules r²SCAN's 2p shifts of Al, Si, P and S were on average 6 to 7% larger than all-electron PySCF's, by up to 0.6 eV, and some metals' were off by as large a share or more. A small shift whose initial- and final-state parts nearly cancel can be off by a larger one. A member with unlike atoms of an element gives the sort that its note names. Unless the quantity names an element, that atom can be of another element from one member to the next, as the one that binds comes first. Outside metals each face has its own zero, its vacuum level, so a change of binding energy between faces includes that of their potentials, and spectra wouldn't show it as it stands. Members can differ in their site and coverage, and their own records have the known errors."], "members": [{"member": "bare Co(0001)", "note": "1s of N in SiH3(NSi2H6), bonded to 3 Si, and to Co of the surface; counted from free SiH3(NSi2H6)'s N bonded to 3 Si; its sort is unchecked against measurements", "r²SCAN": -1.55, "RPBE": -1.71, "PBEsol": -1.44}, {"member": "bare Cu(111)", "note": "1s of N in SiH3(NSi2H6), bonded to 3 Si, and to Cu of the surface; counted from free SiH3(NSi2H6)'s N bonded to 3 Si; its sort is unchecked against measurements", "r²SCAN": -1.19, "RPBE": -1.37, "PBEsol": -1.14}, {"member": "bare Mo(110)", "note": "1s of N in SiH3(NSi2H6), bonded to 3 Si, and to Mo of the surface; counted from free SiH3(NSi2H6)'s N bonded to 3 Si; its own record has a doubt; its sort is unchecked against measurements", "r²SCAN": -1.87, "RPBE": -1.95, "PBEsol": -1.69}, {"member": "bare W(110)", "note": "1s of N in SiH3(NSi2H6), bonded to 3 Si, and to W of the surface; counted from free SiH3(NSi2H6)'s N bonded to 3 Si; its own record has a doubt; its sort is unchecked against measurements", "r²SCAN": -1.56, "RPBE": -1.68, "PBEsol": -1.49}], "agreement": {"margin": 0.1, "all methods": {"on_each_member's_sign": {"agree": 4, "disagree": 0}, "on_each_pair's_order": {"agree": 5, "disagree": 0, "too_close_to_tell": 1}}, "RPBE against r²SCAN": {"on_each_member's_sign": {"agree": 4, "disagree": 0}, "on_each_pair's_order": {"agree": 5, "disagree": 0, "too_close_to_tell": 1}, "mean_difference": -0.135, "mean_absolute_difference_as_percent_of_the_mean_size": 8.8, "mean_absolute_difference_in_changes_between_members_as_percent_of_their_mean_size": 16.6}, "PBEsol against r²SCAN": {"on_each_member's_sign": {"agree": 4, "disagree": 0}, "on_each_pair's_order": {"agree": 5, "disagree": 0, "too_close_to_tell": 1}, "mean_difference": 0.103, "mean_absolute_difference_as_percent_of_the_mean_size": 6.6, "mean_absolute_difference_in_changes_between_members_as_percent_of_their_mean_size": 21.0}}}, {"quantity": "shift from the substrate's own line, of a surface atom that the species has changed, in eV", "methods_and_checks": ["Plane-wave PAW DFT in VASP 6.6.1, as the difference of total energies with and without a core hole, corrected on a surface for the hole's periodic images. Each functional takes the same structure, which r²SCAN+rVV10 in our DFT code relaxed, mostly from a learned potential's proposal. Each element's binding energies are tied to one measured line, so the functionals' agreement on their size shows little, and it's their changes between members that test them. The runs have a frozen core, and on our test molecules r²SCAN's 2p shifts of Al, Si, P and S were on average 6 to 7% larger than all-electron PySCF's, by up to 0.6 eV, and some metals' were off by as large a share or more. A small shift whose initial- and final-state parts nearly cancel can be off by a larger one. A member with unlike atoms of an element gives the sort that its note names. Unless the quantity names an element, that atom can be of another element from one member to the next, as the one that binds comes first. Outside metals each face has its own zero, its vacuum level, so a change of binding energy between faces includes that of their potentials, and spectra wouldn't show it as it stands. Members can differ in their site and coverage, and their own records have the known errors."], "members": [{"member": "bare Co(0001)", "note": "2p3/2 of surface Co bonded to 9 Co, and to N and 2 Si of the species; its own record has a doubt; its sort is unchecked against measurements", "r²SCAN": 0.04, "RPBE": -0.08, "PBEsol": -0.09}, {"member": "bare Cu(111)", "note": "2p3/2 of surface Cu bonded to 9 Cu, and to N and 2 Si of the species; its sort is unchecked against measurements", "r²SCAN": 0.02, "RPBE": 0.01, "PBEsol": 0.01}, {"member": "bare Mo(110)", "note": "3d5/2 of surface Mo bonded to 10 Mo, and to N of the species; its own record has a doubt; its sort is unchecked against measurements", "r²SCAN": -0.07, "RPBE": -0.08, "PBEsol": -0.08}, {"member": "bare W(110)", "note": "4f7/2 of surface W bonded to 10 W, and to N of the species; its own record has a doubt; its sort is unchecked against measurements", "r²SCAN": -0.09, "RPBE": -0.09, "PBEsol": -0.09}], "agreement": {"margin": 0.1, "all methods": {"on_each_member's_sign": {"agree": 0, "disagree": 0, "too_close_to_tell": 4}, "on_each_pair's_order": {"agree": 0, "disagree": 0, "too_close_to_tell": 6}}, "RPBE against r²SCAN": {"on_each_member's_sign": {"agree": 0, "disagree": 0, "too_close_to_tell": 4}, "on_each_pair's_order": {"agree": 0, "disagree": 0, "too_close_to_tell": 6}, "mean_difference": -0.035, "mean_absolute_difference_as_percent_of_the_mean_size": null, "mean_absolute_difference_in_changes_between_members_as_percent_of_their_mean_size": null}, "PBEsol against r²SCAN": {"on_each_member's_sign": {"agree": 0, "disagree": 0, "too_close_to_tell": 4}, "on_each_pair's_order": {"agree": 0, "disagree": 0, "too_close_to_tell": 6}, "mean_difference": -0.0375, "mean_absolute_difference_as_percent_of_the_mean_size": null, "mean_absolute_difference_in_changes_between_members_as_percent_of_their_mean_size": null}}}]}